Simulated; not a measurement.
{"formula": "Sr4Al6PoO12", "space_group": "I-43m", "property": "relaxed structure and formation energy", "method": {"name": "r²SCAN", "program": "dft", "known_error": "On oxides and halides in our tests, it missed measured formation enthalpies by 0.07 eV per atom and volumes by 1% on average."}, "notes": ["A learned potential took the relaxation's first steps, and DFT finished it. No distortion of lower symmetry was looked for, except any that an order of spins or orbitals brings, so the crystal may be unstable against one.", "The values with spin–orbit coupling rest on a further run, with no atom moved. All the others leave it out.", "The hull is built from a list of measured and predicted phases of these elements, in the same method. Most of those were relaxed by a learned potential and then loosely by DFT, which in a few left the potential's cell as it was.", "Without spin–orbit coupling, which lowers free atoms of Tl, Pb, Bi and Po, the cohesive energy is too high.", "The density takes Po's mass number as 209.", "Our list of phases has no other structure of this formula, so none was compared.", "Nearly all the compounds of Po from which the hull is built are copies of like elements' compounds, so a missing competing phase is likelier than usual.", "Polonium has no stable isotope, so this crystal is radioactive.", "Without spin–orbit coupling, the gap in r²SCAN of a compound of Pb, Bi or Po can be far wider than the real one, as it is in PbTe and Bi₂Te₃.", "With spin–orbit coupling a gap in r²SCAN is usually too narrow, so it needn't be nearer the real one than the gap without."], "structure": {"cell": {"a": 9.418}, "sites": [["Sr", "8c", 0.2143, 0.2143, 0.2143], ["Al", "12d", 0.25, 0.5, 0], ["Po", "2a", 0, 0, 0], ["O", "24g", 0.1575, 0.1575, 0.4708]], "relaxed_in": "r²SCAN", "before_relaxation": {"source": "a guess, made by putting other elements into another crystal's structure, with its cell estimated from like compounds, by learned potentials and a fit to DFT's volumes", "space_group": "I-43m", "cell": {"a": 9.408}, "sites": [["Sr", "8c", 0.2083, 0.2083, 0.2083], ["Al", "12d", 0.25, 0.5, 0], ["Po", "2a", 0, 0, 0], ["O", "24g", 0.156, 0.156, 0.4655]]}}, "values": {"formation_energy_eV_per_atom": -3.209, "energy_above_hull_meV_per_atom": 0, "cohesive_energy_eV_per_atom": 6.03, "band_gap_eV": 2.84, "gap_is_direct": true, "least_direct_gap_eV": 2.84, "density_g_per_cm3": 3.63, "volume_Å3_per_atom": 18.16, "magnetic_order": "none", "formation_energy_with_spin_orbit_eV_per_atom": -3.2, "band_gap_with_spin_orbit_eV": 2.32, "least_direct_gap_with_spin_orbit_eV": 2.32, "dimensions_of_bonding": 3, "is_polar": false, "nearest_neighbours_Å": {"Al–O": 1.74, "Sr–O": 2.53, "Sr–Po": 3.5}, "neighbours": {"Sr": "6 O (3 at 2.53 and 3 at 2.86 Å), 6 Al at 3.38 Å and 1 Po at 3.50 Å", "Al": "4 O at 1.74 Å [AlO₄ tetrahedron, angles 104 to 120°]", "Po": "4 Sr at 3.50 Å [tetrahedron]", "O": "2 Al at 1.74 Å (146° apart) and 2 Sr at 2.53 and 2.86 Å"}, "shortest_distances_of_other_pairs_Å": {"Al–Al": 3.33}, "lowest_mixture_of_other_formulas": [{"formula": "SrAl2O4", "space_group": "P2_1", "share_of_atoms": 0.913, "formation_energy_eV_per_atom": -3.323, "structure_is_from": "the Materials Project"}, {"formula": "SrPo", "space_group": "Fm-3m", "share_of_atoms": 0.087, "formation_energy_eV_per_atom": -1.775}], "energy_above_that_mixture_meV_per_atom": -21}, "notes_on_the_results": {"notes": ["Through its 6 O, Sr shares edges with 6 Al, and corners with 6 Sr (Sr–O–Sr 126°). Through its 4 O, Al shares edges with 4 Sr, and corners with 4 Al (Al–O–Al 146°). That count leaves out Po.", "The formation energy is relative to fcc Sr (ferromagnetic in r²SCAN, unlike the real metal; the moments lower that metal by about 8 meV per Sr atom), fcc Al, simple cubic Po and O₂ molecules.", "The relaxed crystal is itself among the listed phases, one built by analogy with a form of Sr₄Al₆O₁₂Te.", "No moments survive from a start with parallel spins.", "The band gap is direct, at Γ. The valence bands are as high at N, to within 0.01 eV."]}, "run_times": {"relaxation_and_ground_state": ["The learned potential PET-MAD, first guess at the structure, which DFT may not use (23 atoms): 10 s on 4 vCPUs (AMD EPYC).", "r²SCAN single point, 3 runs (23 atoms): from 14 s (3×3×3 k-mesh) to 46 s (3×3×3 k-mesh, spin-polarised) on 4 vCPUs (Intel Xeon), summing to 91 s.", "r²SCAN relaxation (23 atoms, 3×3×3 k-mesh, 7 steps): 89 s on 4 vCPUs (Intel Xeon).", "r²SCAN single point with band energies (23 atoms, 3×3×3 k-mesh, bands at 22 k-points): 14 s on 16 vCPUs (Intel Xeon).", "r²SCAN single point with band energies (23 atoms, 3×3×3 k-mesh, bands at 16 k-points): 42 s on 4 vCPUs (Intel Xeon).", "r²SCAN+SOC single point with band energies, 2 runs (23 atoms, 3×3×3 k-mesh): 22 s (bands at 8 k-points) and 4.9 min (with a search for the band edges over many further k-points) on 16 vCPUs.", "Together these used 1.7 vCPU-hours."]}}